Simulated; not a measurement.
{"formula": "Zr3Zn4In2", "space_group": "C2/m", "property": "optical response and colour of a metal", "method": {"name": "r²SCAN", "program": "dft", "known_error": "In our tests on 21 metals, its reflectance near 633 nm missed the measured one by 4 percentage points in the median, but by 19 to 28 in copper, TiN and AuAl₂, and in an earlier test by 38 in VN."}, "notes": ["The spectrum is that of independent particles, without local fields or spin–orbit coupling. The free electrons' damping isn't calculated, but taken as 0.1 eV. The transitions between bands are smeared by 0.1 eV, and their lifetimes, which would smooth peaks and dips, are left out.", "A reflectance is a flat surface's at normal incidence, and the colour is that of its mirror reflection in daylight. They and ε are means over polarisations. The film is free-standing and has that mean ε, and the sunlight is AM1.5G. The sphere is far smaller than the wavelength, and a value for a range is a mean over photon energy. The dip is the lowest clear local minimum from 390 to 750 nm, and its place is only rough.", "The lowest plasmon is taken as the first energy at which ε₁ rises through zero with an ε₂ under 2, or under 5 if that zero is sharp. The strongest peak of energy loss can lie far higher. Over 8 eV ε₁ often grazes zero, so the plasmon can be many eV wide, and another zero could have counted. Its energy hasn't been tested against measurement."], "structure": {"cell": {"a": 10.138, "b": 4.45, "c": 8.373, "beta": 117.25}, "sites": [["Zr", "2a", 0, 0, 0], ["Zr", "4i", 0.3372, 0, 0.3275], ["Zn", "4i", 0.0502, 0, 0.392], ["Zn", "4i", 0.268, 0, 0.9469], ["In", "4i", 0.3824, 0, 0.7196]], "relaxed_in": "r²SCAN", "starting_structure": "a calculated one from the Alexandria database"}, "values": {"unscreened_plasma_energy_of_free_electrons_eV": 3.39, "least_unscreened_plasma_energy_over_polarisations_eV": 2.64, "polarisation_of_plasmon_and_onset": "in the direction in which the crystal conducts best", "lowest_plasmon_eV": 14.52, "interband_onset_eV": null, "reflectance_percent": {"450 nm": 41, "550 nm": 46, "633 nm": 50, "650 nm": 50}, "permittivity_at_633_nm": {"ε1": 3.2, "ε2": 18}, "dip_in_reflectance": {"wavelength_nm": 440, "reflectance_percent": 41}, "interband_ε2": {"0.5 eV": 23, "0.75 eV": 23, "1 eV": 24, "1.25 eV": 24, "1.5 eV": 23, "2 eV": 18, "3 eV": 13, "5 eV": 9.2}, "colour_CIELAB": {"L*": 74, "a*": 2, "b*": 6, "C*": 6}, "sunlight_absorbed_by_an_opaque_piece_percent": 50, "daylight_through_a_10_nm_film_percent": 29, "width_of_hyperbolic_range_eV": 0.0, "absorption_of_a_small_sphere_in_water_um2_per_um3": {"400 to 700 nm": 14, "700 to 1350 nm": 5.0}, "mean_interband_ε2_from_800_to_2500_nm": 23}, "ground_state": {"method": "r²SCAN", "program": "dft", "energy_above_hull_meV_per_atom": 29, "magnetic_order": "none"}, "notes_on_the_results": {"notes": ["The free electrons' plasma energy is 3.39 eV (4.5 at 50° from a, 2.7 at 22° from c and 2.6 along b). The plasmon is given for light polarised in the direction in which the crystal conducts best. That polarisation's ε₁ first rises through zero at 1.04 eV, but with an ε₂ of 23 that is too damped to count as a plasmon. The lowest zero that is sharp, or has little loss, is the plasmon at 14.52 eV.", "Up to 8 eV, the mean ε₂ of the transitions between bands has local peaks of 19 at 4.1 eV and 14 at 5.6 eV. For light polarised in the direction in which the crystal conducts best, the ε₂ of the transitions between bands is already over 1 at 0.3 eV, the lowest energy that is looked at, so no onset is given. A clear window, in which it stays under 1 just above the plasmon, is looked for only where the plasmon lies under 5 eV.", "At 633 nm, by axis, ε is −0.32 + 17i at 49° from a, 4.8 + 19i at 22° from c and 5.2 + 19i along b.", "The absorption of a small sphere of it in water has no strong, clear peak between 0.5 and 5 eV, but rises to 57 μm² per μm³ by 5 eV. The sphere's plasmon needs ε₁ near −3.5 and a small ε₂.", "From 1.44 eV to 2.19 eV, ε₁ is negative for one polarisation and positive for another, and that is the widest of several such stretches. But to count as hyperbolic it has to be larger in size than ε₂ in both, and no such range is 0.05 eV wide. Within that stretch it comes nearest at 1.64 eV, where ε is −1.7 + 21i at 52° from a and 8.3 + 22i along b."]}, "run_times": {"this_property": ["r²SCAN single point with independent-particle optics (9 atoms, 400 k-points, 200-point k-mesh for the optics, 121 bands, k·p interpolation between the k-points): 3.1 min on 4 vCPUs (Intel Xeon)."]}}